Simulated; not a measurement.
{"formula": "C12H24HgI2O6", "space_group": "C2/m", "property": "spin–orbit splittings at the band edges", "method": {"name": "r²SCAN with spin–orbit coupling", "program": "dft", "known_error": "In our tests on 11 semiconductors with no atom heavier than tellurium, r²SCAN's split-off energies were typically 5% under the measured ones (in Carrier and Wei, arXiv:cond-mat/0403409), while its gaps are usually too narrow, and its spin splittings have had only one test against measurement (Sakano et al., arXiv:1205.3005)."}, "notes": ["The bands, and so the gap, were made self-consistent with spin–orbit coupling, with no atom moved.", "The crystal has an inversion, which with time reversal keeps every level twofold, so no band's spins are split.", "Coordinates of k are in the reciprocal axes of the conventional cell.", "The remaining notes are on the crystal's structure and ground state.", "In a crystal of molecules, the gap in r²SCAN+rVV10 was typically 35 to 45% narrower than by G₀W₀ in our tests.", "With spin–orbit coupling a gap in r²SCAN+rVV10 is usually too narrow, so it needn't be nearer the real one than the gap without."], "values": {"r²SCAN_gap_without_the_coupling_eV": 3.41, "r²SCAN_gap_with_the_coupling_eV": 3.22, "valence_top_at": "near k = (0, 0, 0.33)", "conduction_bottom_at": "zone-boundary point k = (0, 1, 0)", "valence_spin_splitting_meV": 0, "valence_spin_splitting_coefficient_α_eV_Å": 0, "conduction_spin_splitting_meV": 0, "conduction_spin_splitting_coefficient_α_eV_Å": 0}, "structure": {"cell": {"a": 12.789, "b": 11.239, "c": 8.984, "beta": 135.34}, "sites": [["Hg", "2a", 0, 0, 0], ["H", "8j", 0.0257, 0.3932, 0.6715], ["H", "8j", 0.1078, 0.3064, 0.2406], ["H", "8j", 0.131, 0.4014, 0.1079], ["H", "8j", 0.1437, 0.2081, 0.7357], ["H", "8j", 0.171, 0.2953, 0.6], ["H", "8j", 0.2, 0.397, 0.942], ["C", "8j", 0.0827, 0.3165, 0.0961], ["C", "8j", 0.1468, 0.3958, 0.7782], ["C", "8j", 0.1986, 0.2879, 0.7468], ["O", "4i", 0.3139, 0, 0.2622], ["O", "8j", 0.1447, 0.2212, 0.0769], ["I", "4i", 0.0761, 0, 0.362]], "relaxed_in": "r²SCAN+rVV10", "starting_structure": "a measured one from the Crystallography Open Database"}, "ground_state": {"method": "r²SCAN+rVV10", "program": "dft", "energy_above_hull_meV_per_atom": 194, "magnetic_order": "none"}, "notes_on_the_results": {"notes": ["Without the coupling, neither edge is a threefold level that lies clear of the other bands, so no split-off energy is given.", "The remaining notes are on the crystal's structure and ground state.", "Its volume ends 6% smaller than in the measured structure from which it began. The calculation leaves out thermal and zero-point expansion."]}, "run_times": {"this_property": ["r²SCAN single point, 2 runs (45 atoms): 8 s (3×3×3 k-mesh) and 13 s (105 k-points) on 16 vCPUs (Intel Xeon).", "r²SCAN single point with band energies, 2 runs (45 atoms, 3×3×3 k-mesh): 22 s (bands at 75 k-points) and 24 s (bands at 48 k-points) on 16 vCPUs (Intel Xeon).", "r²SCAN+SOC single point with band energies (45 atoms, 3×3×3 k-mesh, with a search for the band edges over many further k-points): 30 s on 16 vCPUs (Intel Xeon).", "Together these used 26 vCPU-minutes."]}}